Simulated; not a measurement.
{"formula": "K2Mn3Cl8", "space_group": "C2/m", "property": "magnetic ground state among collinear orders", "method": {"name": "r²SCAN+U+rVV10 (U = 1.7 eV on Mn)", "program": "dft", "known_error": "On oxides and halides with a U in our tests, it told rightly whether a magnet has a net moment or is an antiferromagnet in 158 of 184, missed measured ordered moments by 0.3 μB on average, and gave an order to 10 of 11 that really have none. Its competing phases and elements may have used any of our builds. Put on one zero, their energies agreed within 0.13 meV per atom in nine of ten, but about one magnetic run in fifty ended in another state."}, "notes": ["The moments are spins alone, and a site's is that within a sphere whose radius is about 0.4 of its atom's shortest bond.", "A label such as Mn1 counts that element's sites, in the structure's order.", "In our tests on five chlorides and bromides, the gap in r²SCAN with a U was up to 1.5 eV too narrow."], "caution": "Some of these results are doubtful; see the notes after them.", "structure": {"cell": {"a": 14.82, "b": 7.557, "c": 6.522, "beta": 107.93}, "sites": [["K", "4i", 0.2637, 0, 0.8322], ["Mn", "2a", 0, 0, 0], ["Mn", "4h", 0, 0.2608, 0.5], ["Cl", "4i", 0.0992, 0, 0.401], ["Cl", "4i", 0.3918, 0, 0.5482], ["Cl", "8j", 0.0981, 0.2325, 0.8916]], "relaxed_in": "r²SCAN+U+rVV10 (U = 1.7 eV on Mn)", "starting_structure": "a calculated one from the Alexandria database"}, "values": {"magnetic_order": "antiferromagnetic", "kind_of_order_is_decided_in_this_method": true, "net_moment_μB_per_formula_unit": 0.0, "site_moments_μB": {"Mn1": [4.49, -4.49], "Mn2": [4.48, -4.48], "Cl1": [0.06, -0.06], "Cl3": [0.05, -0.05]}, "list_of_orders": [{"order": "the ground state's order (spins opposed in all of the Mn2–Mn2 pairs at 3.61 Å, none of the Mn1–Mn2 pairs at 3.81 Å, half at 7.34 Å, half of the Mn2–Mn2 pairs at 7.41 Å and all at 7.46 Å)", "energy_meV_per_magnetic_atom": -0.9}, {"order": "spins opposed in none of the Mn2–Mn2 pairs at 3.61 Å, none of the Mn1–Mn2 pairs at 3.81 Å, all at 7.34 Å, all of the Mn2–Mn2 pairs at 7.41 Å and none at 7.46 Å", "energy_meV_per_magnetic_atom": -0.1}, {"order": "parallel spins", "energy_meV_per_magnetic_atom": 0}]}, "ground_state": {"method": "r²SCAN+U+rVV10", "program": "dft", "energy_above_hull_meV_per_atom": 25}, "notes_on_the_results": {"notes": ["By their coarse meshes of k-points, the list's energies can be several meV off.", "Spins are opposed in all of the Mn2–Mn2 pairs at 3.61 Å and in none of the Mn1–Mn2 pairs at 3.81 Å. The spins form (110) layers 1.7 to 3.2 Å apart, three up and three down.", "This is the lowest state found from 14 collinear starts. The list's distances and energies, per Mn, are from rougher runs with fewer k-points, on the structure relaxed from parallel spins. With the full k-points, and relaxed only where that promised a gain, this state lies 0.9 meV per Mn below parallel spins. Relaxing this order promised next to no gain, so its structure is the one to which the parallel start relaxed. The list leaves out further states, from +1.0 up."]}}